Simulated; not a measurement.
{"film": "amorphous InGaZnO₄ of low density (4.75 g/cm³)", "defect": "an added water molecule", "series": "Water molecules in amorphous InGaZnO₄ of low density (4.75 g/cm³), from site to site", "method": "Plane-wave PAW DFT in our DFT code, at the one k-point (¼, ¼, ¼) and at the film's own fixed lattice. r²SCAN found the structures, with the middle of a smooth cutoff at 330 eV in the searches and then at 540 eV. HSE06, DD-PBE0 and HISS are single points at those structures, at 510 eV. DD-PBE0 has 1/ε∞ = 0.337 of exact exchange, by the film's calculated ε∞, and HISS is a double range-separated hybrid. An even number of electrons was relaxed without spin, and then tested for a lower magnetic state in r²SCAN, but not in the hybrids. \"HSE06, relaxed\" is no single point, but has each structure converged again in HSE06. At each charge DFT relaxed starting structures about the site. Where a first round of those gave a form of the wanted sort, with an even number of electrons, a learned potential proposed more. The lowest form of that sort was taken, which needn't be the lowest in the cell. Where hops were searched, it then settled, step by step, into any lower minimum that it reaches with its charge kept, either over less than 0.2 eV or, if that minimum is no hop away, by a way no higher than its lowest hop. The film wasn't annealed about it. Only the neutral molecule was searched, whole or split into two hydroxyls. For those, each H in turn was also tried on every O within 6 Å of the chosen one, so they needn't be neighbours. The first starts lay within about 3.5 Å of the chosen O, and were followed wherever they relaxed to. No dispersion correction was added, which would lower a molecule's energy in the film. Its turning and rattling are treated as harmonic vibrations, which is crude in a wide void. A formation energy counts from the free molecule at rest. The edges are from a 2×2×2 mesh through Γ. Electrons that spread over more than a quarter of the atoms are the band's, and give no value. Atoms' charges and spins, lengths and harmonic wavenumbers are r²SCAN's, the last with all but the defect's own atoms held. A free energy adds the ideal gases, those atoms' modes and an O₂'s spin states, less the chosen O's three modes for each O of the film that those atoms include or replace, and no other change in the film's vibrations or edges. To see whether the glass itself had relaxed, each of r²SCAN's forms was undone and relaxed, which can miss a gain. A form one hop away wasn't, and may include one. It's the end of a hop that was recorded, and others may end lower. In, Ga and Zn count as bonded to O, F or N within 2.65, 2.35 and 2.5 Å, and to Cl within 0.35 more. Two anions are bonded within 2.1 Å, or 2.3 with Cl. A metal's count of O leaves out an added O₂. Its bond to O is broken or made if it passes that length by 0.15 Å on both sides. Coordinates are in Å from the middle of the defect's anions, or from the O that has most of a lone hole, as are a form's distances to the chosen site and to other forms. The film's change leaves out any atom that is added or taken out, with its bonds.", "film's_making": "The film is modelled by 8 cubic, periodic and stoichiometric cells of 168 atoms, with no surface and no hydrogen of their own. A learned potential cooled each from a melt, at 10 K/ps from 1,900 to 700 K, in a swollen box that it then released, which left it less dense, with wider voids. r²SCAN relaxed the cells to zero pressure, though a cube keeps a shear stress of about 1 GPa, and aged them: it put a vacancy (neutral, and +2) or a proton at each O, or a hydride beside each metal atom, relaxed, undid that and relaxed again, and kept any form that was over 0.04 eV lower with no O–O or metal–metal bond. A wider search can still find lower ones. A sputtered or ALD film isn't made so, and its structure may differ.", "known_errors": "At 30 sites of ten such defects in three compositions, r²SCAN's search was repeated with up to twice the starts and other random shakes. Of their 55 forms, 51 kept their energy within 0.05 eV. The other four differed by 0.3 to 0.5 eV (20 to 35% of r²SCAN's mean gap), two each way, so a search can miss a lower form. In cells four times as large, relaxed again in r²SCAN at the lower cutoff and with no new search, 55 formation energies moved by 0.13 eV, and 39 levels by 0.12 (root mean squares; both about 9% of that gap). Those of charged added O, of two holes and of two trapped electrons moved by up to 0.5. At the same structures, 16 r²SCAN levels differed in VASP by 0.04 eV, and 47 formation energies by 0.08 (root mean squares; 3 and 6% of that gap).", "lab_check": "No energy or level of this defect in an amorphous film was compared with a measurement, so those and their trends with composition are unchecked. In crystals, the enthalpies of making Zn(OH)₂, GaOOH and In(OH)₃ from their metals' oxides and water vapour were compared with measured ones, at 298 K and with r²SCAN's harmonic modes. HSE06's were 20% off (0.14 eV for each H₂O; a root mean square), within our bar of 0.2 eV, DD-PBE0's 19%, HISS's 18% and r²SCAN's 6%. HSE06's changes between metals were off by 97% of the measured changes (0.2 eV), which misses our bar of 50%, mostly as it binds GaOOH's water too weakly. The other hybrids' were about as far off, and r²SCAN's by 25%.", "cell": {"atoms": "In24 Ga24 Zn24 O96", "side_Å": 13.77, "film's_density_g/cm³": 4.75}, "site": "cell 5, site 95, an O that was chosen beside its cell's widest void", "cell's_gap_eV": {"r²SCAN": 1.6, "HSE06": 2.72, "DD-PBE0": 4.27, "HISS": 3.61, "HSE06, relaxed": 2.77}, "charges": [{"charge": "0", "starting_structures": "152", "it_is": "two hydroxyls", "its_anions": [{"atom": "O", "its_metals_(and_how_many_O_each_has)": "Zn at 2.08 Å (5 O), In at 2.22 Å (6 O), Zn at 2.23 Å (4 O)", "Bader_charge_e": -1.23}, {"atom": "O", "its_metals_(and_how_many_O_each_has)": "Zn at 2.01 Å (4 O), In at 2.36 Å (6 O), In at 2.37 Å (6 O)", "Bader_charge_e": -1.26}], "hydrogen": [{"nearest_O_Å": 0.967, "next_O_Å": 2.6, "between_those_O_Å": 2.89, "nearest_O's_metals": "Zn at 2.08 Å (5 O), In at 2.22 Å (6 O), Zn at 2.23 Å (4 O)", "other_H_Å": 2.833, "Bader_charge_e": 0.58}, {"nearest_O_Å": 0.962, "next_O_Å": 2.96, "between_those_O_Å": 3.2, "nearest_O's_metals": "Zn at 2.01 Å (4 O), In at 2.36 Å (6 O), In at 2.37 Å (6 O)", "other_H_Å": 2.833, "Bader_charge_e": 0.58}], "from_the_chosen_site_Å": 4.63, "film's_change": {"furthest_move": "Zn by 0.41 Å"}, "its_own_atoms'_wavenumbers_cm⁻¹": [3817, 3750, 806, 734, 643, 578, 401, 370, 320, 274, 246, 231], "formation_energy_eV": {"r²SCAN": -1.68, "HSE06": -1.45, "DD-PBE0": -1.49, "HISS": -1.54, "HSE06, relaxed": -1.48}, "to_add_for_a_free_energy_eV": {"against": "0.01 bar of H₂O", "100 °C": 0.81}, "lowest_form_of_the_other_sort": {"it_is": "a whole molecule", "its_anions": [{"atom": "O", "its_metals_(and_how_many_O_each_has)": "Zn at 2.05 Å (4 O)", "Bader_charge_e": -1.25}], "hydrogen": [{"nearest_O_Å": 1.039, "next_O_Å": 1.55, "between_those_O_Å": 2.57, "nearest_O's_metals": "Zn at 2.05 Å (4 O)", "other_H_Å": 1.626, "Bader_charge_e": 0.65}, {"nearest_O_Å": 0.961, "next_O_Å": 3.13, "between_those_O_Å": 2.57, "nearest_O's_metals": "Zn at 2.05 Å (4 O)", "other_H_Å": 1.626, "Bader_charge_e": 0.6}], "from_the_chosen_site_Å": 4.4, "film's_change": {"furthest_move": "Zn by 0.59 Å", "move_over_0.5_Å": "1 Zn"}, "its_own_atoms'_wavenumbers_cm⁻¹": [3842, 2363, 1668, 988, 770, 337, 267, 158, 73], "formation_energy_eV": {"r²SCAN": -1.13, "HSE06": -0.98, "DD-PBE0": -0.96, "HISS": -0.98, "HSE06, relaxed": -1.0}, "to_add_for_a_free_energy_eV": {"against": "0.01 bar of H₂O", "100 °C": 0.75}}}], "two_hydroxyls_over_the_whole_molecule_eV": {"r²SCAN": -0.55, "HSE06": -0.47, "DD-PBE0": -0.53, "HISS": -0.56, "HSE06, relaxed": -0.48}, "note_on_the_runs": "A run of rough relaxations has up to four, with the time of all and the steps of the longest.", "run_times": ["rough r²SCAN relaxations of a search, in our DFT code, 41 runs (168 to 171 atoms): 120 to 3,264 s each on 4 vCPUs (AMD EPYC, Intel Xeon).", "relaxations with a learned potential, and not DFT (171 atoms): 9 s on one shared H100.", "r²SCAN relaxation and single point, in our DFT code, 3 runs (168 to 171 atoms): 319 to 428 s each on 8 vCPUs (AMD EPYC, Intel Xeon).", "single points in HSE06, DD-PBE0, HISS, with the search for lower states, in our DFT code, 2 runs (171 atoms): 44 to 45 s each on one H100.", "HSE06 relaxation and single point, in our DFT code, 2 runs (171 atoms): 31 to 32 s each on one H100.", "r²SCAN force constants by finite differences, in our DFT code, 3 runs (168 to 171 atoms): 817 to 2,335 s each on 8 vCPUs (Intel Xeon).", "the molecule H₂O in each method, with its modes, in our DFT code (3 atoms): 276 s on 8 vCPUs (Intel Xeon).", "rough r²SCAN relaxations of a search, in our DFT code (168 atoms): 52 s on 8 vCPUs (AMD EPYC).", "single points in HSE06, DD-PBE0, HISS, with the search for lower states, in our DFT code (168 atoms): 49 s on one H200.", "HSE06 relaxation and single point, in our DFT code (168 atoms): 31 s on one H200.", "single points in r²SCAN, HSE06, DD-PBE0, HISS, with the search for lower states, in our DFT code (168 atoms): 198 s on one H200.", "single points in HSE06, with the search for lower states, in our DFT code (168 atoms): 40 s on one H200."]}